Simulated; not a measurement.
{"formula": "Li3Ho2ErSe6", "space_group": "C2/m", "property": "effective masses", "method": {"name": "r²SCAN without spin–orbit coupling or phonons, as the bare bands' conductivity masses, averaged over each edge's carriers at 300 K", "program": "Our DFT code and BoltzTraP2 26.3.1", "known_error": "We have no test with 4f electrons in the core, and in our tests against HSE06 with spin–orbit coupling, r²SCAN's mean masses were 8% off for the electrons of 12 semiconductors and 13% off for the holes of nine, which were mostly too light."}, "notes": ["A carrier's mass is the harmonic mean over directions.", "The distance to the next band is the least at one k-point, among the states within 0.1 eV of the edge.", "Real 4f levels, which are left out, can lie within the gap, and then take the place of a band edge.", "Coordinates of k are in the reciprocal axes of the conventional cell.", "The remaining notes are on the crystal's structure and ground state.", "Ho and Er are calculated as trivalent, with their 4f electrons held in the core, so those moments and levels are left out. Their PAW files are pslibrary's, regenerated with an added f projector that was set by agreement with VASP.", "The gap in r²SCAN is usually too narrow, but the 4f levels that are left out, above all Pr's and Tb's, can really lie inside a wide gap, and make the real one narrower still."], "values": {"electron_mass_mₑ": 0.44, "electron_masses_by_direction_mₑ": {"along b": 0.4, "along a": 0.4, "normal to the ab plane": 0.55}, "electron_density_of_states_mass_mₑ": 1.2, "effective_density_of_conduction_states_at_300_K_per_cm3": 3.1e+19, "conduction_bottom_at": "zone-boundary point k = (0, 1, 0)", "distance_to_the_next_conduction_band_eV": 0.57, "hole_mass_mₑ": 0.77, "hole_masses_by_direction_mₑ": {"normal to the ab plane": 0.36, "along a": 1.8, "along b": 1.8}, "hole_density_of_states_mass_mₑ": 2.2, "effective_density_of_valence_states_at_300_K_per_cm3": 8.2e+19, "valence_top_at": "near k = (0.06, 0.08, −0.01)", "distance_to_the_next_valence_band_eV": 0.0}, "structure": {"cell": {"a": 6.98, "b": 12.088, "c": 6.884, "beta": 109.72}, "sites": [["Li", "2a", 0, 0, 0], ["Li", "4g", 0, 0.3337, 0], ["Ho", "4h", 0, 0.1667, 0.5], ["Er", "2d", 0, 0.5, 0.5], ["Se", "4i", 0.2509, 0, 0.7499], ["Se", "8j", 0.2506, 0.1661, 0.2499]], "relaxed_in": "r²SCAN", "starting_structure": "a calculated one from the Alexandria database"}, "ground_state": {"method": "r²SCAN", "program": "our DFT code", "energy_above_hull_meV_per_atom": 0, "magnetic_order_without_4f_moments": "none"}, "run_times": {"this_property": ["Our DFT code, r²SCAN single point with band energies, 6 runs (12 atoms, 36 k-points): from 15 s (bands at 64 k-points) to 26 s (bands at 320 k-points) on 16 vCPUs (Intel Xeon), summing to 2.0 min.", "Our DFT code, r²SCAN single point with band energies (12 atoms, 36 k-points, bands at 1 k-point): 11 s on 4 vCPUs (Intel Xeon).", "BoltzTraP2, band interpolation and Boltzmann transport (12 atoms, 5 bands, 714 irreducible k-points): 24 s on 4 vCPUs (AMD EPYC).", "Together these used 35 vCPU-minutes."]}}